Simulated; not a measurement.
{"title": "SiCl₃CH₃(g) → SiCl₂CH₃* + Cl*, at an atom of a step's edge and the lower terrace's nearest (bare Si and bare C) on otherwise H-covered 4H-SiC(000-1) with bilayer steps", "sort": "dissociative adsorption", "process": "epitaxy on 4H-SiC from the vapour, or its doping, pretreatment or contamination", "equation": "SiCl₃CH₃(g) → SiCl₂CH₃* + Cl*", "surface": "H-covered 4H-SiC(000-1) with bilayer steps: the face that ends in C, with a strip of the top bilayer, four zigzag chains wide, that runs along ⟨11-20⟩ and repeats every eight. The slab is two atomic layers thinner between the strips. The site is at the edge that ends in atoms with one dangling bond each. At the other edge, a top atom of Si is bonded to the lower terrace, and one of C bears two H. The terraces are far narrower than an off-axis wafer's, and only one of the polytype's two sorts of bilayer is on top. Each dangling bond bears H, except at the reacting site. The site is an atom of a step's edge and the lower terrace's nearest (Si and C), which are bare. What it costs to uncover a site isn't counted. In the equation, * marks a group on the surface.", "molecules": ["methyltrichlorosilane"], "series": [{"series": "dissociative adsorption, as the reaction changes (crystal: 4H-SiC; face: (000-1) with bilayer steps; cover of the other sites: H; at an atom of a step's edge and the lower terrace's nearest (bare Si and bare C))", "what_changes": "the reaction", "here": "SiCl₃CH₃(g) → SiCl₂CH₃* + Cl*"}, {"series": "dissociative adsorption, as the face changes (reaction: SiCl₃CH₃(g) → SiCl₂CH₃* + Cl*; crystal: 4H-SiC; cover of the other sites: H; site: an atom of a step's edge and the lower terrace's nearest)", "what_changes": "the face", "here": "(000-1) with bilayer steps, at an atom of a step's edge and the lower terrace's nearest (bare Si and bare C)"}, {"series": "dissociative adsorption, as the site changes (reaction: SiCl₃CH₃(g) → SiCl₂CH₃* + Cl*; crystal: 4H-SiC; face: (000-1) with bilayer steps; cover of the other sites: H)", "what_changes": "the site", "here": "at an atom of a step's edge and the lower terrace's nearest (bare Si and bare C)"}], "method": {"slab": "The slab has 6 atomic layers, and was built at the bulk's r²SCAN+rVV10 lattice constants. Its lowest two layers are held, as is the underside's ending of H. The top's reconstruction and cover were chosen, and weren't tested against others. For this record DFT relaxed all but the 96 held atoms of the slab's 230 (Si₈₀C₈₀H₇₀), in a periodic cell of 12.30 by 21.30 Å at 90° (2.62 nm²) that is 25 Å high.", "dft": "Plane-wave PAW DFT in our DFT code, with a cutoff of 510 eV (around which the plane waves fade out), the single k-point (0.25, 0.25), Gaussian smearing of 0.02 eV and a dipole correction. Each gas is one molecule in a box, at the same cutoff. Structures were converged on r²SCAN+rVV10's own forces, to 0.03 eV/Å unless a doubt says otherwise, by our optimiser, in which a learned potential only chooses the next point. Each energy is then a single point with a search for lower electronic states, magnetic ones included. The values in HSE06-D3(BJ), rev-vdW-DF2 and RPBE are such single points on r²SCAN+rVV10's structures, and not those methods' own minima or saddles. RPBE has no dispersion term, so can put a state that dispersion binds, as it does a large adsorbed molecule, far too high.", "search": "Paths were searched with the potential PET-MAD (PET-MAD-S 1.6, learned from r²SCAN without spin), with D3(BJ) added. From 2 choices of reacting atoms it relaxed 97 poses with the bonds half made, tried to climb from 9 of them to saddles, and drove the bonds from 10 other starts, and found 12 paths, repeats included. The choices were of these sorts: SiCl₂CH₃ goes to the Si atom and Cl to the C atom; SiCl₂CH₃ goes to the C atom and Cl to the Si atom. DFT puts this surface lowest with opposed spins on its two bare atoms, but the potential knows no spin and searched on the closed shell's structure, so a radical's route could have been missed. 3 of the lowest paths were then tried in DFT. The record gives one that runs downhill from the gas if there is one, and otherwise the lowest, preferring those without side reactions. Each saddle has a negative curvature in DFT, and was followed down on both sides. A lower path, or another reaction altogether, may exist. Any barrier between the gas and the path's start wasn't searched for in DFT.", "zero_point_terms": "They are harmonic, from the vibrations of 18 atoms at and around the reacting bonds, with all the others held. Each is for r²SCAN+rVV10's own states, and needn't suit a method whose value is between others."}, "known_errors": ["This sort of step missed our check against measurements. Against 3 measured activation energies of hydrides' and HCl's sticking on Si(001) and Ge(001), with zero-point terms added and the lowest of our mechanisms for each, r²SCAN+rVV10 was off by 0.33 eV on average (98% of their mean size), and too low in each. On the same structures the error was 0.26 eV (77%) in HSE06-D3(BJ), 0.21 eV (62%) in rev-vdW-DF2, 0.19 eV (57%) in RPBE. An apparent activation energy of sticking is only a rough measure of the saddle's energy from the gas.", "In 94 random steps of this kind, a second search with two to four times the tries found a path more than 0.1 eV lower, or one with no barrier, in 6, where barriers averaged 1.0 eV. Six slower ones hadn't ended, and neither search can find a mechanism that wasn't among its routes.", "On our structures, mostly of non-metals, VASP's single points repeated 133 of r²SCAN+rVV10's barriers to 0.008 eV on average (1% of their mean size), and 159 reaction energies to 0.012 eV (1%). A finer k-mesh moved such values by under 0.01 eV on average (under 1%), and by 0.17 eV at most.", "Energies are electronic ones, extrapolated to no smearing, with no zero-point, thermal or entropy terms and no spin–orbit coupling. They hold for this slab and coverage, and the slab's size wasn't varied for this case."], "reacting_bonds": {"site_and_mechanism": "SiCl₂CH₃ goes to the C atom and Cl to the Si atom", "bonds_to_form": ["Si231–C42", "Cl236–Si19"], "bonds_to_break": ["Si231–Cl236"]}, "outcome": "One saddle was found on the path.", "values": [{"quantity": "barrier", "definition": "The energy of the saddle less that of the path's start.", "eV": {"r²SCAN+rVV10": 0.52, "HSE06-D3(BJ)": 0.38, "rev-vdW-DF2": 0.51, "RPBE": 0.97}, "agreement": "The slab's 3 methods with dispersion span 0.14 eV, or 27% of r²SCAN+rVV10's value.", "zero_point_term_to_add_eV": {"r²SCAN+rVV10": 0.02}}, {"quantity": "saddle's energy from the gas", "definition": "The energy of the saddle less that of the reactants apart. It's negative where the saddle lies below the gas's level.", "eV": {"r²SCAN+rVV10": 0.0, "HSE06-D3(BJ)": -0.41, "rev-vdW-DF2": -0.15, "RPBE": 1.11}, "agreement": "The slab's 3 methods with dispersion span 0.41 eV.", "zero_point_term_to_add_eV": {"r²SCAN+rVV10": 0.04}}, {"quantity": "reverse barrier", "definition": "The energy of the saddle less that of the path's end.", "eV": {"r²SCAN+rVV10": 0.96, "HSE06-D3(BJ)": 1.15, "rev-vdW-DF2": 0.92, "RPBE": 0.4}, "agreement": "The slab's 3 methods with dispersion span 0.23 eV, or 24% of r²SCAN+rVV10's value.", "zero_point_term_to_add_eV": {"r²SCAN+rVV10": -0.03}}, {"quantity": "largest rise", "definition": "Each method's own largest rise from one state to a later one, between the reactants and the products, among the states that it calculated. In r²SCAN+rVV10 it's from the path's start to the saddle.", "eV": {"r²SCAN+rVV10": 0.52, "HSE06-D3(BJ)": 0.38, "rev-vdW-DF2": 0.51, "RPBE": 1.11}, "agreement": "The slab's 3 methods with dispersion span 0.14 eV, or 27% of r²SCAN+rVV10's value.", "zero_point_term_to_add_eV": {"r²SCAN+rVV10": 0.02}}, {"quantity": "adsorption energy", "definition": "The energy of the path's start less that of the reactants apart. It's negative where the gas binds, before it reacts. Only places near the reacting sites were searched.", "eV": {"r²SCAN+rVV10": -0.51, "HSE06-D3(BJ)": -0.79, "rev-vdW-DF2": -0.66, "RPBE": 0.14}, "agreement": "The slab's 3 methods with dispersion agree on the sign, and span 0.28 eV, or 55% of r²SCAN+rVV10's value. RPBE, without dispersion, has the opposite sign to r²SCAN+rVV10.", "zero_point_term_to_add_eV": {"r²SCAN+rVV10": 0.02}}, {"quantity": "reaction energy", "definition": "The energy of the path's end less that of the reactants apart. It's negative where the step releases energy. The product is the minimum in which this path ends, and may not be the lowest.", "eV": {"r²SCAN+rVV10": -0.96, "HSE06-D3(BJ)": -1.56, "rev-vdW-DF2": -1.06, "RPBE": 0.71}, "agreement": "The slab's 3 methods with dispersion agree on the sign, and span 0.60 eV, or 63% of r²SCAN+rVV10's value. RPBE, without dispersion, has the opposite sign to r²SCAN+rVV10.", "zero_point_term_to_add_eV": {"r²SCAN+rVV10": 0.07}}, {"quantity": "reaction energy to the lowest product found", "definition": "The same equation's energy, to the lowest product of a separate search over sites and conformers, which a learned potential proposed and DFT relaxed. No path to that product was calculated. This case's series take this value. Its route or site, before it relaxed: SiCl₂CH₃ goes to the Si atom and Cl to the C atom. In it Si19 is bonded to C3, C2, C47 and Si231; C42 is bonded to Cl236, Si70, Si75 and Si74; Si231 is bonded to C232, Cl238, Cl237 and Si19; Cl236 is bonded to C42.", "eV": {"r²SCAN+rVV10": -1.18, "HSE06-D3(BJ)": -1.71, "rev-vdW-DF2": -1.34, "RPBE": 0.06}, "agreement": "The slab's 3 methods with dispersion agree on the sign, and span 0.53 eV, or 45% of r²SCAN+rVV10's value. RPBE, without dispersion, has the opposite sign to r²SCAN+rVV10."}], "rate_constants": {"about": "log₁₀ of rates in s⁻¹ over one saddle at one site, by harmonic transition-state theory. Each takes its method's energies, and r²SCAN+rVV10's quantum vibrations of the atoms that the zero-point terms cover, with those under 50 cm⁻¹ raised to that. The spread is that of the methods with dispersion. It isn't the whole error, since tunnelling, other paths, anharmonic motion and the other atoms' entropy are left out. None is given where a barrier is too low for the theory, or from a molecule that the method binds by under 3kT. They haven't been checked against measurements, and aren't rates of growth or etching.", "tables": [{"of": "From the gas over the saddle. It's for a free site and an ideal gas at 1 Torr, and holds while adsorbed molecules mostly desorb again. None is given where they would mostly fill the site.", "rates": [{"celsius": 1100, "log10_per_second": {"r²SCAN+rVV10": 0.0, "HSE06-D3(BJ)": 1.6, "rev-vdW-DF2": 0.6, "RPBE": -4.0}, "spread_in_decades": 1.6}, {"celsius": 1350, "log10_per_second": {"r²SCAN+rVV10": 0.2, "HSE06-D3(BJ)": 1.5, "rev-vdW-DF2": 0.7, "RPBE": -3.2}, "spread_in_decades": 1.3}, {"celsius": 1600, "log10_per_second": {"r²SCAN+rVV10": 0.3, "HSE06-D3(BJ)": 1.4, "rev-vdW-DF2": 0.7, "RPBE": -2.7}, "spread_in_decades": 1.1}]}, {"of": "From the path's start over the saddle. The molecule can desorb instead, so this doesn't rank gases by how readily they react.", "rates": [{"celsius": 1100, "log10_per_second": {"r²SCAN+rVV10": 9.4, "HSE06-D3(BJ)": 9.9, "rev-vdW-DF2": 9.5, "RPBE": null}, "spread_in_decades": 0.5}, {"celsius": 1350, "log10_per_second": {"r²SCAN+rVV10": 9.7, "HSE06-D3(BJ)": 10.2, "rev-vdW-DF2": 9.7, "RPBE": null}, "spread_in_decades": 0.5}, {"celsius": 1600, "log10_per_second": {"r²SCAN+rVV10": 10.0, "HSE06-D3(BJ)": 10.3, "rev-vdW-DF2": 10.0, "RPBE": null}, "spread_in_decades": 0.3}]}, {"of": "Backwards from the path's end over the saddle.", "rates": [{"celsius": 1100, "log10_per_second": {"r²SCAN+rVV10": 10.4, "HSE06-D3(BJ)": 9.7, "rev-vdW-DF2": 10.5, "RPBE": 12.4}, "spread_in_decades": 0.8}, {"celsius": 1350, "log10_per_second": {"r²SCAN+rVV10": 10.9, "HSE06-D3(BJ)": 10.3, "rev-vdW-DF2": 11.1, "RPBE": null}, "spread_in_decades": 0.8}, {"celsius": 1600, "log10_per_second": {"r²SCAN+rVV10": 11.3, "HSE06-D3(BJ)": 10.8, "rev-vdW-DF2": 11.4, "RPBE": null}, "spread_in_decades": 0.6}]}]}, "states": {"about": "All of these are r²SCAN+rVV10's, unless a key names another method. An atom's number is its place in the cell, and a bonded neighbour is any atom within about 1.3 times the sum of the covalent radii, which at a saddle can be a mere contact. Energies count from the surface before the step, with any arriving gas far away. An imaginary wavenumber is from DFT's curvature along a direction that the optimiser's model gave, so its size is a lower limit. Stiff vibrations are the harmonic ones above 1300 cm⁻¹, of the atoms around the reacting bonds alone. Atoms' moments are Hirshfeld's. A slab's gap and edges are those of the whole thin slab at its k-points, surface states and underside included, so they aren't the material's own. Those points omit Γ, so they can overstate even the slab's gap, and serve only to compare states. Where a molecule has no bound empty level, its LUMO is a state of its box. The dipole is the whole cell's, and is positive where its positive end is on top.", "in_order": [{"state": "the surface before the step", "is": "a minimum", "stiff_vibrations_per_cm": [3015, 3017], "bonded_neighbours_Å": {"Si19": "C2 1.87, C47 1.87, C3 1.87", "C42": "Si75 1.83, Si74 1.84, Si70 1.84"}, "bader_charges_e": {"Si19": 2.2, "C42": -2.34}, "moments_muB": {"cell": 0.0, "C42": -0.54, "Si19": 0.52}, "gap_eV": {"r²SCAN+rVV10": 0.94, "HSE06-D3(BJ)": 1.42}, "band_edges_from_the_vacuum_eV": {"r²SCAN+rVV10": {"highest_filled": -3.8, "lowest_empty": -2.86}, "HSE06-D3(BJ)": {"highest_filled": -4.03, "lowest_empty": -2.61}}, "dipole_e_Å": 2.48}, {"state": "the arriving gas", "is": "a molecule of SiCH₃Cl₃", "lengths_Å": {"Si231–Cl236": 2.04}, "stiff_vibrations_per_cm": [1442, 1444, 3042, 3129, 3130], "bonded_neighbours_Å": {"Si231": "C232 1.84, Cl236 2.04, Cl238 2.04, Cl237 2.04", "Cl236": "Si231 2.04"}, "bader_charges_e": {"Si231": 2.99, "Cl236": -0.78}, "homo_lumo_gap_eV": {"r²SCAN+rVV10": 7.47, "HSE06-D3(BJ)": 8.01}}, {"state": "the path's start", "is": "a minimum", "energy_eV": -0.51, "lengths_Å": {"Si231–C42": 4.63, "Cl236–Si19": 3.32, "Si231–Cl236": 2.06}, "stiff_vibrations_per_cm": [1432, 1450, 2900, 3043, 3048, 3065, 3114], "bonded_neighbours_Å": {"Si19": "C47 1.79, C2 1.81, C3 1.82", "C42": "Si75 1.80, Si74 1.81, Si70 1.83", "Si231": "C232 1.82, Cl238 2.04, Cl237 2.04, Cl236 2.06", "Cl236": "Si231 2.06"}, "bader_charges_e": {"Si19": 2.7, "C42": -2.76, "Si231": 2.98, "Cl236": -0.78, "sum over the atoms from the gas": -0.03}, "gap_eV": {"r²SCAN+rVV10": 1.08, "HSE06-D3(BJ)": 1.6}, "dipole_e_Å": 2.53}, {"state": "the saddle", "is": "a saddle", "energy_eV": 0.0, "lengths_Å": {"Si231–C42": 3.46, "Cl236–Si19": 2.32, "Si231–Cl236": 2.21}, "angles_deg": {"Cl236–Si231–C42": 71, "Si231–Cl236–Si19": 125}, "imaginary_wavenumber_per_cm": 110, "stiff_vibrations_per_cm": [1423, 1459, 3023, 3025, 3027, 3132, 3217], "bonded_neighbours_Å": {"Si19": "C47 1.82, C2 1.82, C3 1.83, Cl236 2.32", "C42": "Si75 1.82, Si74 1.82, Si70 1.83", "Si231": "C232 1.85, Cl238 2.06, Cl237 2.07, Cl236 2.21", "Cl236": "Si231 2.21, Si19 2.32"}, "bader_charges_e": {"Si19": 2.85, "C42": -2.74, "Si231": 2.79, "Cl236": -0.79, "sum over the atoms from the gas": -0.15}, "gap_eV": {"r²SCAN+rVV10": 1.47, "HSE06-D3(BJ)": 2.03}, "dipole_e_Å": 2.56}, {"state": "the path's end", "is": "a minimum", "energy_eV": -0.96, "lengths_Å": {"Si231–C42": 2.13, "Cl236–Si19": 2.09, "Si231–Cl236": 2.97}, "stiff_vibrations_per_cm": [1459, 1464, 3015, 3034, 3046, 3117, 3190], "bonded_neighbours_Å": {"Si19": "C3 1.84, C2 1.86, C47 1.87, Cl236 2.09", "C42": "Si74 1.92, Si70 1.93, Si75 1.97, Si231 2.13", "Si231": "C232 1.91, C42 2.13, Cl238 2.13, Cl237 2.21", "Cl236": "Si19 2.09"}, "bader_charges_e": {"Si19": 2.92, "C42": -2.61, "Si231": 2.6, "Cl236": -0.79, "sum over the atoms from the gas": -0.37}, "gap_eV": {"r²SCAN+rVV10": 3.01, "HSE06-D3(BJ)": 3.69}, "dipole_e_Å": 1.95}]}, "structures": {"about": "Positions in Å of the reacting groups and the atoms that hold them, with the vacuum along +z. The slab is periodic in its plane, so two bonded atoms may be printed a cell apart. The minima and saddles are r²SCAN+rVV10's.", "the path's start": "C2 4.60 9.70 13.13; C3 7.67 9.69 13.12; Si19 6.13 9.08 12.39; C42 4.62 6.23 10.63; C47 6.15 8.89 10.60; Si70 4.61 4.50 10.03; Si74 3.13 7.06 10.03; Si75 6.10 7.05 10.02; Si231 5.97 5.07 14.90; C232 4.50 4.69 13.89; H233 4.44 3.61 13.71; H234 3.60 5.02 14.40; H235 4.57 5.22 12.92; Cl236 6.23 7.10 15.06; Cl237 5.81 4.34 16.81; Cl238 7.69 4.31 14.10", "the saddle": "C2 4.61 9.76 13.13; C3 7.69 9.73 13.12; Si19 6.13 9.03 12.45; C42 4.61 6.21 10.66; C47 6.15 8.87 10.64; Si70 4.62 4.49 10.04; Si74 3.12 7.06 10.03; Si75 6.10 7.05 10.03; Si231 4.49 5.75 14.09; C232 2.77 5.18 13.71; H233 2.66 4.25 14.28; H234 2.05 5.91 14.06; H235 2.63 4.99 12.65; Cl236 6.24 7.01 13.59; Cl237 4.25 6.62 15.96; Cl238 5.62 4.05 14.31", "the path's end": "C2 4.63 9.71 13.12; C3 7.74 9.81 13.11; Si19 6.22 8.95 12.52; C42 4.53 6.17 10.85; C47 6.16 8.87 10.66; Si70 4.61 4.43 10.04; Si74 3.06 7.10 10.03; Si75 6.11 7.07 10.09; Si231 3.98 5.81 12.87; C232 2.28 5.07 13.32; H233 2.50 4.50 14.22; H234 1.59 5.86 13.60; H235 1.79 4.41 12.61; Cl236 6.58 7.11 13.45; Cl237 3.97 6.79 14.85; Cl238 5.17 4.18 13.55"}, "run_times": ["relaxations with the learned potential PET-MAD and D3(BJ) (230 atoms): 41 s on 8 vCPUs (Intel Xeon).", "r²SCAN+rVV10 relaxation in our DFT code, with the learned potential PET-MAD choosing the steps, 10 runs (230 to 238 atoms): 83 to 612 s each on 16 vCPUs (AMD EPYC, Intel Xeon).", "r²SCAN+rVV10 single point in our DFT code, with a search for lower electronic states, 13 runs (230 to 238 atoms): 176 to 711 s each on 16 vCPUs (AMD EPYC, Intel Xeon).", "search for the step's paths with the learned potential PET-MAD and D3(BJ) (238 atoms): 7,548 s on 16 vCPUs (AMD EPYC).", "r²SCAN+rVV10 relaxation of a molecule in our DFT code, with the learned potential PET-MAD choosing the steps (8 atoms): 47 s on 8 vCPUs (Intel Xeon).", "r²SCAN+rVV10 single point of a molecule in our DFT code, with a search for lower electronic states (8 atoms): 38 s on 8 vCPUs (Intel Xeon).", "r²SCAN+rVV10 search for saddles and their ends in our DFT code, with the learned potential PET-MAD choosing the steps (238 atoms): 3,585 s on 16 vCPUs (AMD EPYC).", "search for the lowest product with the learned potential PET-MAD and D3(BJ) (238 atoms): 577 s on 16 vCPUs (AMD EPYC).", "rev-vdW-DF2 single point in our DFT code, with a search for lower electronic states, 2 runs (230 to 238 atoms): 98 to 253 s each on 16 vCPUs (AMD EPYC, Intel Xeon).", "RPBE single point in our DFT code, with a search for lower electronic states, 2 runs (230 to 238 atoms): 92 to 405 s each on 16 vCPUs (AMD EPYC, Intel Xeon).", "HSE06-D3(BJ) single point in our DFT code, with a search for lower electronic states (238 atoms): 36 s on one H100.", "ωB97M-V single point in our DFT code, with a search for lower electronic states (238 atoms): 108 s on one H100.", "rev-vdW-DF2 single point of a molecule in our DFT code, with a search for lower electronic states (8 atoms): 15 s on 8 vCPUs (AMD EPYC).", "RPBE single point of a molecule in our DFT code, with a search for lower electronic states (8 atoms): 8 s on 8 vCPUs (AMD EPYC).", "HSE06-D3(BJ) single point of a molecule in our DFT code, with a search for lower electronic states (8 atoms): 18 s on 8 vCPUs (AMD EPYC).", "HSE06-D3(BJ) single point in our DFT code, with a search for lower electronic states (230 atoms): 34 s on one H200.", "rev-vdW-DF2 single points on 3 structures in our DFT code, with a search for lower electronic states (238 atoms): 442 s on 16 vCPUs (AMD EPYC).", "RPBE single points on 3 structures in our DFT code, with a search for lower electronic states (238 atoms): 253 s on 16 vCPUs (AMD EPYC).", "HSE06-D3(BJ) single points on 3 structures in our DFT code, with a search for lower electronic states (238 atoms): 74 s on one H200.", "r²SCAN+rVV10 force constants by finite differences in our DFT code, 4 runs (230 to 238 atoms): 1,474 to 4,663 s each on 16 vCPUs (AMD EPYC).", "r²SCAN+rVV10 force constants by finite differences in our DFT code (8 atoms): 116 s on 8 vCPUs (AMD EPYC)."]}